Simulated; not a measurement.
{"formula": "Ni4Rh", "space_group": "I4/mmm", "property": "optical response and colour of a metal", "method": {"name": "r²SCAN", "program": "dft", "known_error": "In our tests on 21 metals, its reflectance near 633 nm missed the measured one by 4 percentage points in the median, but by 19 to 28 in copper, TiN and AuAl₂, and in an earlier test by 38 in VN."}, "notes": ["The spectrum is that of independent particles, without local fields or spin–orbit coupling. The free electrons' damping isn't calculated, but taken as 0.1 eV. The transitions between bands are smeared by 0.1 eV, and their lifetimes, which would smooth peaks and dips, are left out.", "A reflectance is a flat surface's at normal incidence, and the colour is that of its mirror reflection in daylight. They and ε are means over polarisations. The film is free-standing and has that mean ε, and the sunlight is AM1.5G. The sphere is far smaller than the wavelength, and a value for a range is a mean over photon energy.", "These are the figures of the magnetic order that is given, and can change much with that order. The plasma energy and colour can be far off if the moments are false.", "The lowest plasmon is taken as the first energy at which ε₁ rises through zero with an ε₂ under 2, or under 5 if that zero is sharp.", "The remaining notes are on the crystal's structure and ground state.", "r²SCAN can give a metal moments that are too large, or that the real one lacks, and can choose the wrong order."], "caution": "The crystal's structure or ground state is in some doubt; see the notes after the results.", "structure": {"cell": {"a": 2.545, "c": 17.491}, "sites": [["Ni", "4e", 0, 0, 0.2025], ["Ni", "4e", 0, 0, 0.394], ["Rh", "2a", 0, 0, 0]], "relaxed_in": "r²SCAN", "starting_structure": "a calculated one from the Alexandria database"}, "values": {"unscreened_plasma_energy_of_free_electrons_eV": 6.91, "least_unscreened_plasma_energy_over_polarisations_eV": 6.3, "polarisation_of_plasmon_and_onset": "across c", "lowest_plasmon_eV": null, "interband_onset_eV": null, "reflectance_percent": {"450 nm": 71, "550 nm": 70, "633 nm": 73, "650 nm": 73}, "permittivity_at_633_nm": {"ε1": -18, "ε2": 24}, "interband_ε2": {"0.5 eV": 63, "0.75 eV": 53, "1 eV": 49, "1.25 eV": 42, "1.5 eV": 33, "2 eV": 23, "3 eV": 11, "5 eV": 4.7}, "plasmonic_quality_−ε1/ε2_at_633_nm": 0.73, "colour_CIELAB": {"L*": 87, "a*": 1, "b*": 0, "C*": 1}, "sunlight_absorbed_by_an_opaque_piece_percent": 25, "daylight_through_a_10_nm_film_percent": 17, "width_of_hyperbolic_range_eV": 0.0, "absorption_of_a_small_sphere_in_water_um2_per_um3": {"400 to 700 nm": 11, "700 to 1350 nm": 2.8}, "mean_interband_ε2_from_800_to_2500_nm": 48}, "ground_state": {"method": "r²SCAN", "program": "dft", "energy_above_hull_meV_per_atom": 30, "magnetic_order": "ferromagnetic"}, "notes_on_the_results": {"notes": ["The free electrons' plasma energy is 6.91 eV (7.2 across c and 6.3 along c). The plasmon is given for light polarised across c, where the crystal conducts best. That polarisation's ε₁ first rises through zero at 8.75 eV, but with an ε₂ of 2.3 that is too damped to count as a plasmon. With such a loss a zero counts only if its width is under a fifth of its energy, and this one's width is 7.06 eV. That polarisation has no plasmon up to 24 eV.", "For light polarised across c, the ε₂ of the transitions between bands is already over 1 at 0.3 eV, the lowest energy that is looked at, so no onset is given.", "The absorption of a small sphere of it in water has no strong, clear peak between 0.5 and 5 eV, but rises to 105 μm² per μm³ by 5 eV. The sphere's plasmon needs ε₁ near −3.5 and a small ε₂.", "The remaining notes are on the crystal's structure and ground state.", "The crystal lies 30 meV per atom above another structure of this formula, one from Alexandria in space group I4/m.", "The ground state leaves out spin–orbit coupling, which is strong on Rh, and can change or remove the moments, and with them the order and any gap."]}, "run_times": {"this_property": ["r²SCAN single point with independent-particle optics (5 atoms, 1,600 k-points, 94 bands, k·p interpolation between the k-points, spin-polarised): 3.9 min on 4 vCPUs (Intel Xeon)."]}}